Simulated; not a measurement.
{"formula": "RuSbTe", "space_group": "P2_1/c", "property": "point defect", "of": {"defect": "Ru vacancy"}, "method": {"name": "r²SCAN supercell at one k-point, searched from several starting structures in PBEsol, corrected for its size, and set against HSE06's band edges", "program": "VASP 6.6.1, with our DFT code for the band edges and the permittivity, and pydefect 0.10.1 for the correction", "known_error": "This sort of defect wasn't checked systematically, but donors' levels deeper than 0.1 eV were 0.4 eV from measured ones on average, and anion vacancies' 0.6 eV; formation energies were 0.5 eV off for Schottky and Frenkel pairs, nearly all in halides, and a like calculation of neutral oxygen vacancies was 0.8 eV off."}, "notes": ["Charges from +2 to −4 were calculated, in a supercell of 48 atoms whose images lie 9.8 Å apart. There, at one mean-value k-point, away from Γ, VASP relaxed 17 defect structures with PBEsol, and then, with r²SCAN, the best at each charge that the defect held. A relaxation stops, often at its first step in the second functional, once it is predicted to gain under 4 meV more in the first or 8 meV in the second, and that gain is counted. One that runs out of steps may have up to 50 meV left. The size correction (after Kumagai and Oba) uses a static permittivity of 30 to 31 by axis.", "Two or more of the vacancy's holes can bond the anions around it in many ways, and the search began from few of those. In our tests on cations' vacancies a wider one lowered some states by over 1 eV, and changed the stable charges of 25 of 38, mostly by adding a positive one low in the gap. So at the charges that hold that many holes the energy may be too high, and a stable charge or a level may be missing or wrong."], "caution": "Some of these results are doubtful; see the notes after them.", "structure": {"cell": {"a": 6.648, "b": 6.565, "c": 6.712, "beta": 113.97}, "sites": [["Ru", "4e", 0.2233, 0.0003, 0.2062], ["Sb", "4e", 0.3591, 0.1396, 0.618], ["Te", "4e", 0.1538, 0.635, 0.3201]], "relaxed_in": "r²SCAN", "starting_structure": "a calculated one from the Materials Project"}, "values": {"host_band_gap_eV": 1.07, "stable_charges": [1, 0, -1], "further_charges_may_be_stable": true, "transition_levels": [{"charges": "+1/0", "above_valence_band_eV": 0.51, "below_conduction_band_eV": 0.56}, {"charges": "0/-1", "above_valence_band_eV": 0.63, "below_conduction_band_eV": 0.43}], "formation_energy_with_fermi_level_at_valence_band_top_eV": {"+2": 1.72, "+1": 1.52, "0": 2.03, "-1": 2.66, "-4": 5.98}, "formation_energy_with_fermi_level_in_mid_gap_eV": 2.03, "growth_for_these_energies": {"favours_the_defect": "most", "chemical_potentials_from_elements_at_0_K_eV": {"Ru": -0.66}, "in_equilibrium_with": ["solid RuTe₂ from the Materials Project", "solid RuSb₂Te from our own calculations"]}, "opposite_growth": {"chemical_potentials_from_elements_at_0_K_eV": {"Ru": 0.0}, "in_equilibrium_with": ["elemental Ru"], "adds_to_formation_energy_eV": 0.66}, "unpaired_electrons": {"+1": 1, "0": null, "-1": 1}, "capture_of_a_carrier": {"charge_before": 1, "captures": "electron", "zero_phonon_line_eV": 0.56, "relaxation_energy_eV": 0.08, "mean_phonon_energy_meV": null, "huang_rhys_factor": null, "classical_barrier_to_nonradiative_capture_eV": null, "emission_peak_if_radiative_eV": 0.47, "emission_width_at_300_K_eV": 0.15}}, "ground_state": {"method": "r²SCAN", "program": "our DFT code", "energy_above_hull_meV_per_atom": 18, "magnetic_order": "none"}, "notes_on_the_results": {"notes": ["Aligned by the mean electrostatic potential, HSE06's valence-band top lies 0.30 eV below r²SCAN's, and its conduction-band bottom 0.07 eV above r²SCAN's, whose gap is 0.69 eV with the supercell's settings. These values leave out spin–orbit coupling, which hardly changes the ground state's gap. Unless it is said below, a deep level stays put while those edges move, so its depth changes by that edge's shift.", "At a charge of 0, with two unpaired electrons, its 3 nearest Te (at first 2.60 Å away) move about 0.1 Å inwards, its 3 nearest Sb (at first 2.69 Å away) move about 0.1 Å outwards, and its nearest Ru (at first 3.13 Å away) moves about 0.05 Å outwards. At a charge of −1, with one unpaired electron and 40% of the atoms' spin on one Sb and two Ru, its 3 nearest Te (at first 2.60 Å away) move about 0.1 Å inwards, its 3 nearest Sb (at first 2.69 Å away) move about 0.05 Å outwards, and its nearest Ru (at first 3.13 Å away) moves about 0.05 Å outwards. At a charge of +1, with one unpaired electron and 37% of the atoms' spin on one Sb and two Ru, its 3 nearest Te (at first 2.60 Å away) move about 0.05 Å inwards, its 3 nearest Sb (at first 2.69 Å away) move about 0.15 Å outwards, and its nearest Ru (at first 3.13 Å away) moves about 0.05 Å outwards.", "At a charge of +1 the defect can capture an electron from the conduction-band bottom, which frees 0.56 eV. The atoms then move, by 1.4 amu^½ Å in mass-weighted distance, and give 0.08 eV to phonons, so the emission peaks at 0.47 eV. Of that relaxation, 0.02 eV is the correction for the cell's size, mostly for the ions' polarisation beyond it. The motion and its forces are only those within the cell. They relax too little within the cell for the phonons' energy to be told from noise, but by a classical estimate the band is 0.15 eV wide at half its height at 300 K. As it came, that energy is 18 meV, for a Huang–Rhys factor of 4.5, which is only for information. The two states' parabolas cross 0.69 eV up, which is the classical barrier to capture without light. Any error in HSE06's gap passes into these energies. With so little relaxation the barrier can't be told from noise either. In our tests in GaN, this method's emission peaks were 0.15 to 0.9 eV too low.", "The spin isn't settled, since with no unpaired electrons the charge of 0 lies only about 0.04 eV higher than with two.", "These further numbers aren't settled. A state at a charge of −2 isn't counted, since a carrier is too loosely held for this method to be trusted on its energy. If it is counted, then by r²SCAN's own states, at +2, +1, 0, −1, −2, −3 and −4, (−1/−2) lies 0.12 eV below the conduction-band bottom. A carrier in a wide orbital is counted from its band edge there, and moves with it from r²SCAN to HSE06. The energy of so spread an electron depends on the cell. At its one k-point, the perfect crystal's lowest empty level lies 0.10 eV above the conduction-band bottom.", "At a charge of +2 and −4, where it isn't stable, the last carriers may be the band's own, which only so small a cell holds near the defect. The charge 0 is stable by only 0.06 eV, which is within this method's error, so it may not be stable at all. Each charge's spin was chosen at a k-point that splits degenerate levels, and in PBEsol unless another came close there, so a higher one may be the true one.", "The remaining notes are on the crystal's structure and ground state.", "The crystal lies 18 meV per atom above another structure of this formula, one from our own calculations in space group P2_1/c too but with its atoms arranged differently.", "Without spin–orbit coupling, a narrow gap in r²SCAN of a compound of Sb, Te, Hg or Tl can be too wide as well as too narrow."]}, "run_times": {"this_property": ["Our DFT code, r²SCAN single point (12 atoms, 32 k-points): 10 s on 4 vCPUs (AMD EPYC).", "Our DFT code, HSE06 single point with band energies (12 atoms, 64 k-points, bands at 4 k-points): 3.8 min on 16 vCPUs (AMD EPYC).", "Our DFT code, HSE06 single point (12 atoms, 64 k-points): 2.6 min on 16 vCPUs (AMD EPYC).", "Our DFT code, r²SCAN single point with band energies (12 atoms, 72 k-points, bands at 4 k-points): 14 s on 4 vCPUs (AMD EPYC).", "Our DFT code, r²SCAN DFPT Γ-point phonons, permittivity and Born charges with their ground state (12 atoms, 96 k-points, further k-points of its own for the field's response): 2.8 min on 16 vCPUs (AMD EPYC).", "pydefect, finite-size charge corrections, 23 runs: 2 to 3 s each on 4 vCPUs, summing to 49 s.", "Its runs, timed or not, include those on the perfect crystal, and any on an element, but not those behind its hull of competing phases."]}}